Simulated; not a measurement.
{"formula": "C12H12Cl2N2Zn", "space_group": "P2_1/m", "property": "Bader charges", "method": {"name": "r²SCAN+rVV10, with Bader's analysis of the density", "program": "our DFT code", "known_error": "In our tests on over 100 crystals, our DFT code's and VASP's mean charges of an element differed by 0.01 e in the median, and by about 0.3 e at most, in perchlorates, where our DFT code's match a calculation with all the electrons."}, "notes": ["Sites are numbered by element in the order of the structure's list, and are given only where an element's atoms differ by 0.05 e or more.", "A Bader charge is not an oxidation state: in a salt it's usually smaller, and in an alloy it also counts how the atoms share the space.", "Our own script averages the atoms' charges, and gives any maximum of the density on a bond between two like atoms of a non-metal or metalloid to those atoms.", "The remaining notes are on the crystal's structure and ground state.", "In a crystal of molecules, the gap in r²SCAN+rVV10 was typically 35 to 45% narrower than by G₀W₀ in our tests."], "values": {"mean_charges_e": {"N": -1.35, "H": 0.08, "Zn": 1.18, "C": 0.16, "Cl": -0.68}, "charges_of_unlike_sites_e": {"H1": 0.06, "H2": 0.05, "H3": 0.06, "H4": 0.07, "H5": 0.11, "H6": 0.12, "C1": -0.03, "C2": 0.54, "C3": -0.01, "C4": 0.52, "C5": -0.02, "C6": -0.01}, "mean_basin_volumes_Å3": {"N": 13.6, "H": 6.6, "Zn": 11.9, "C": 10.1, "Cl": 33.8}}, "structure": {"cell": {"a": 7.424, "b": 11.218, "c": 7.893, "beta": 108.59}, "sites": [["N", "4f", 0.2176, 0.1315, 0.4341], ["H", "4f", 0.0582, 0.0006, 0.7924], ["H", "4f", 0.0738, 0.6351, 0.2526], ["H", "4f", 0.1457, 0.5165, 0.1416], ["H", "4f", 0.2887, 0.6547, 0.5553], ["H", "4f", 0.4971, 0.5621, 0.8322], ["H", "4f", 0.5212, 0.1595, 0.8524], ["Zn", "2e", 0.1009, 0.25, 0.233], ["C", "4f", 0.0848, 0.5385, 0.2471], ["C", "4f", 0.2047, 0.0123, 0.421], ["C", "4f", 0.3031, 0.5589, 0.5652], ["C", "4f", 0.327, 0.1841, 0.5857], ["C", "4f", 0.4182, 0.5063, 0.721], ["C", "4f", 0.4317, 0.117, 0.732], ["Cl", "2e", 0.2575, 0.25, 0.0373], ["Cl", "2e", 0.7885, 0.25, 0.12]], "relaxed_in": "r²SCAN+rVV10", "starting_structure": "a measured one from the Crystallography Open Database"}, "ground_state": {"method": "r²SCAN+rVV10", "program": "our DFT code", "energy_above_hull_meV_per_atom": 150, "magnetic_order": "none"}, "notes_on_the_results": {"notes": ["The remaining notes are on the crystal's structure and ground state.", "Its volume ends 6% smaller than in the measured structure from which it began. The calculation leaves out thermal and zero-point expansion."]}, "run_times": {"this_property": ["Our DFT code, r²SCAN+rVV10 single point with Bader charges (58 atoms, 60 k-points): 29 s on 16 vCPUs (Intel Xeon)."]}}